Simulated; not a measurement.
{"material": "Nb(110) on YTaO₄(010) (M′-fergusonite structure)", "family": "metal films on oxides and halides", "design": {"metal": "Nb(110)", "substrate": "YTaO4(010)"}, "interface": "Nb(110) on YTaO₄(010) (M′-fergusonite structure)", "metal_structure": "bcc", "model": "A clean film on a clean face, at 0 K. It is strained to a common cell with at least six of its atoms to a layer, and never to a smaller one or a multiple of that, even where the two lattices match, so it usually meets the face at many different sites. The work of adhesion is the work to part them, or twice the metal's surface energy if that is less. The contact angle follows from it by the Young–Dupré equation.", "method": "r²SCAN+rVV10 with PAW at 450 eV, in the DFT code. The learned potential PET-MAD searched for the face's reconstruction and the film's placing, and DFT relaxed the lowest that it found, with the ceramic's lower half held and the film's outer layers rigid. There is no dipole correction. Each material's crystal and surface energy, and an insulator's band edges, were calculated once beforehand, and aren't among this design's timed runs.", "check_against_measurements": {"summary": "The work of adhesion was compared with published wetting, mostly read at second hand (Harding 1970, Ogino 1973, Li 1992, Gladkikh 2015, and others). Nearly all is of liquid drops, whose works were divided by 0.78, the median ratio of the liquids' measured tensions to the calculated surface energies. On 46 pairs, changes were 0.73 J/m² off, against 0.84 for predicting none, but changes of substrate alone were no better than predicting none, and Fe, Co and Ni on silica came out about 1 J/m² too low. So the least change is supported only for a change of metal. A single contact angle, fitted to all pairs, does better, at 0.60. Pairs that reacted in the laboratory were left out, though some are allowed here, such as Ti on MgO. The angle was not scored, and the height and the barrier are unchecked. Three pairs that were found later, on Y₂O₃ and BaTiO₃, were missed by 0.4 to 0.6 J/m², and leave those figures nearly as they are. Only 16 of the listed crystals were compared, so the rest are unchecked, as are films of Sb, Bi and compounds.", "properties": {"work of adhesion": {"bar": "missed, with an error in a change of 0.73 J/m² where at most 0.45 was allowed, and 73% of signs right where 80% were needed", "least_change_taken_as_resolved": "0.8 J/m²"}}, "failed": {"a work of adhesion's change between two substrates": "an error in a change of 0.68 J/m², against a bar of 0.45 and 0.60 for predicting no change"}}, "warnings": ["There is no Hubbard U, and no spin unless the metal is a magnet, so electrons that pass to the oxide's cations are poorly described."], "work_of_adhesion_J_per_m2": 1.62, "work_to_part_J_per_m2": 1.62, "work_to_part_before_sides_relax_J_per_m2": 2.78, "work_to_part_by_PET_MAD_J_per_m2": 1.18, "given_back_as_sides_relax_J_per_m2": {"film": 0.22, "ceramic": 0.94}, "contact_angle_degrees": 110, "metal_surface_energy_J_per_m2": 2.48, "ceramic_surface_energy_mean_of_both_faces_J_per_m2": 1.03, "first_layer_above_highest_ceramic_atom_angstrom": 1.59, "first_layer_to_nearest_ceramic_atom": {"Nb–O": {"least_angstrom": 2.16, "mean_angstrom": 2.36, "film_atoms": 7, "film_atoms_near_the_least": 6, "near_means_within_angstrom": 0.35}, "Nb–Y": {"least_angstrom": 3.16, "mean_angstrom": 3.43, "film_atoms": 7, "film_atoms_near_the_least": 6, "near_means_within_angstrom": 0.35}, "Nb–Ta": {"least_angstrom": 2.76, "mean_angstrom": 3.67, "film_atoms": 7, "film_atoms_near_the_least": 1, "near_means_within_angstrom": 0.35}}, "in_the_top_angstrom_of_a_cell_of_the_bare_face": "2 O and 1 Y", "area_angstrom2": 53.7, "film_principal_strains": [0.0323, -0.0331], "angle_as_laid_between_film_shortest_in_plane_bond_and_face_shortest_repeat_degrees": 14.9, "k_mesh": [5, 3, 1], "electron_barrier_with_HSE06_edges_eV": 1.09, "ceramic_HSE06_gap_on_its_mesh_eV": 5.75, "barrier_range_over_the_middle_atoms_eV": 0.26, "barrier_definition": "The bulk's HSE06 conduction edge, lined up on the electrostatic potential at the slab's middle atoms, less the slab's r²SCAN+rVV10 Fermi level. The range is the span of those atoms' line-ups. That span is between single sites of a thin, relaxed slab, and isn't the mean's error. In 173 test designs the innermost atoms alone moved the mean by at most about 0.25 eV.", "bulk_HSE06_and_r2SCAN_edges_seconds_on_16_CPUs": 59, "crystals": ["YTaO₄ is indexed in P2/c, with a = 5.103 Å, b = 5.430 Å, c = 5.291 Å, β = 96.4°, as DFT relaxed it. It started from the Crystallography Open Database's entry 1535553, which PET-MAD relaxed first."], "structure_relaxed_by_PET_MAD": {"cell_angstrom": [[-5.291, 0.0, 0.0], [1.143, -10.141, 0.0], [0.0, 0.0, 30.025]], "elements": ["O", "O", "O", "O", "Y", "Y", "Ta", "Ta", "O", "O", "O", "O", "O", "O", "O", "O", "Ta", "Ta", "Y", "Y", "O", "O", "O", "O", "O", "O", "O", "O", "Y", "Y", "Ta", "Ta", "O", "O", "O", "O", "O", "O", "O", "O", "Ta", "Ta", "Y", "Y", "O", "O", "O", "O", "Nb", "Nb", "Nb", "Nb", "Nb", "Nb", "Nb", "Nb", "Nb", "Nb", "Nb", "Nb", "Nb", "Nb", "Nb", "Nb", "Nb", "Nb", "Nb", "Nb", "Nb", "Nb", "Nb", "Nb", "Nb", "Nb", "Nb", "Nb"], "positions_angstrom": [[-2.006, -3.627, 5.5], [-1.434, -8.698, 5.5], [-0.068, -1.444, 5.5], [0.503, -6.514, 5.5], [-3.397, -5.071, 6.436], [-3.968, -0.0, 6.436], [-1.037, -2.536, 6.614], [-0.466, -7.606, 6.614], [0.355, -3.753, 7.355], [0.927, -8.824, 7.355], [-2.429, -1.318, 7.354], [-1.858, -6.388, 7.354], [-5.092, -1.368, 8.155], [-4.52, -6.439, 8.155], [-2.273, -3.702, 8.156], [-1.702, -8.773, 8.156], [-3.683, -2.535, 8.85], [-3.111, -7.606, 8.85], [-0.751, -5.071, 9.198], [-1.323, -0.0, 9.198], [-3.02, -1.277, 10.042], [-2.448, -6.348, 10.042], [-4.345, -3.794, 10.042], [-3.774, -8.864, 10.042], [-1.67, -3.806, 11.08], [-1.124, -8.884, 10.97], [-0.405, -1.269, 11.048], [0.191, -6.338, 10.947], [-3.411, -5.058, 11.732], [-3.956, -0.029, 11.744], [-1.018, -2.534, 12.251], [-0.468, -7.6, 12.112], [0.466, -3.657, 12.977], [0.958, -8.772, 12.893], [-2.461, -1.366, 13.003], [-1.893, -6.438, 12.865], [-5.054, -1.302, 13.674], [-4.52, -6.397, 13.537], [-2.181, -3.668, 13.778], [-1.704, -8.806, 13.589], [-3.671, -2.505, 14.405], [-3.111, -7.605, 14.205], [-0.724, -5.103, 14.629], [-1.284, 0.04, 14.619], [-2.856, -1.249, 15.78], [-2.438, -6.352, 15.44], [-4.306, -3.887, 15.64], [-3.839, -8.736, 15.579], [-5.511, -11.201, 17.536], [-5.703, -14.06, 17.886], [-6.068, -16.804, 17.429], [-6.738, -19.755, 17.344], [-8.293, -12.526, 17.286], [-3.291, -15.364, 17.437], [-3.791, -18.388, 17.436], [-3.927, -10.311, 19.764], [-4.32, -13.223, 19.867], [-4.74, -16.19, 19.863], [-5.229, -19.068, 19.786], [-6.8, -11.779, 19.805], [-7.224, -14.747, 19.85], [-7.628, -17.635, 19.764], [-5.345, -11.08, 22.195], [-5.774, -13.977, 22.195], [-6.203, -16.875, 22.195], [-6.633, -19.772, 22.195], [-8.205, -12.528, 22.195], [-3.343, -15.426, 22.195], [-3.772, -18.323, 22.195], [-3.915, -10.355, 24.525], [-4.344, -13.253, 24.525], [-4.773, -16.15, 24.525], [-5.203, -19.048, 24.525], [-6.775, -11.804, 24.525], [-7.204, -14.702, 24.525], [-7.634, -17.599, 24.525]]}, "structure_relaxed_by_DFT": {"cell_angstrom": [[-5.291, 0.0, 0.0], [1.143, -10.141, 0.0], [0.0, 0.0, 30.025]], "elements": ["O", "O", "O", "O", "Y", "Y", "Ta", "Ta", "O", "O", "O", "O", "O", "O", "O", "O", "Ta", "Ta", "Y", "Y", "O", "O", "O", "O", "O", "O", "O", "O", "Y", "Y", "Ta", "Ta", "O", "O", "O", "O", "O", "O", "O", "O", "Ta", "Ta", "Y", "Y", "O", "O", "O", "O", "Nb", "Nb", "Nb", "Nb", "Nb", "Nb", "Nb", "Nb", "Nb", "Nb", "Nb", "Nb", "Nb", "Nb", "Nb", "Nb", "Nb", "Nb", "Nb", "Nb", "Nb", "Nb", "Nb", "Nb", "Nb", "Nb", "Nb", "Nb"], "positions_angstrom": [[-2.006, -3.627, 5.5], [-1.434, -8.698, 5.5], [-0.068, -1.444, 5.5], [0.503, -6.514, 5.5], [-3.397, -5.071, 6.436], [-3.968, -0.0, 6.436], [-1.037, -2.536, 6.614], [-0.466, -7.606, 6.614], [0.355, -3.753, 7.355], [0.927, -8.824, 7.355], [-2.429, -1.318, 7.354], [-1.858, -6.388, 7.354], [-5.092, -1.368, 8.155], [-4.52, -6.439, 8.155], [-2.273, -3.702, 8.156], [-1.702, -8.773, 8.156], [-3.683, -2.535, 8.85], [-3.111, -7.606, 8.85], [-0.751, -5.071, 9.198], [-1.323, -0.0, 9.198], [-3.02, -1.277, 10.042], [-2.448, -6.348, 10.042], [-4.345, -3.794, 10.042], [-3.774, -8.864, 10.042], [-1.688, -3.808, 11.007], [-1.107, -8.871, 10.903], [-0.403, -1.266, 10.994], [0.171, -6.323, 10.912], [-3.419, -5.059, 11.781], [-3.947, -0.018, 11.759], [-1.036, -2.542, 12.208], [-0.474, -7.599, 12.108], [0.415, -3.682, 12.912], [0.949, -8.761, 12.859], [-2.459, -1.363, 12.928], [-1.888, -6.445, 12.889], [-5.061, -1.32, 13.598], [-4.502, -6.386, 13.447], [-2.214, -3.689, 13.672], [-1.729, -8.831, 13.438], [-3.702, -2.513, 14.365], [-3.124, -7.628, 14.245], [-0.757, -5.144, 14.537], [-1.286, 0.073, 14.486], [-2.647, -1.33, 15.687], [-2.664, -6.285, 15.513], [-4.284, -4.042, 15.488], [-3.503, -9.06, 15.473], [-5.191, -11.418, 17.332], [-5.433, -14.219, 17.65], [-5.744, -17.06, 17.274], [-6.374, -19.955, 17.161], [-8.004, -12.782, 17.122], [-2.926, -15.684, 17.139], [-3.536, -18.637, 17.251], [-3.602, -10.579, 19.568], [-4.021, -13.476, 19.622], [-4.398, -16.429, 19.601], [-4.899, -19.293, 19.593], [-6.461, -12.007, 19.599], [-6.883, -14.977, 19.609], [-7.296, -17.864, 19.545], [-5.014, -11.323, 21.921], [-5.444, -14.22, 21.921], [-5.873, -17.118, 21.921], [-6.302, -20.015, 21.921], [-7.874, -12.772, 21.921], [-3.013, -15.669, 21.921], [-3.442, -18.566, 21.921], [-3.584, -10.598, 24.252], [-4.013, -13.496, 24.252], [-4.443, -16.393, 24.252], [-4.872, -19.291, 24.252], [-6.444, -12.047, 24.252], [-6.874, -14.945, 24.252], [-7.303, -17.842, 24.252]]}, "run_times": ["search of a film's placings with PET-MAD (76 atoms): 72 s on 16 vCPUs (AMD EPYC).", "r²SCAN+rVV10 relaxation of a slab, 5 runs (28 to 76 atoms): 49 to 655 s each on 16 vCPUs (AMD EPYC, Intel Xeon).", "r²SCAN+rVV10 levels of a slab (76 atoms): 68 s on 16 vCPUs (Intel Xeon)."]}